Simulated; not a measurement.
{"formula": "Ta6CoSn2", "space_group": "P-62m", "property": "Mössbauer parameters", "of": {"nucleus": "119Sn"}, "method": {"name": "r²SCAN", "program": "dft", "known_error": "In our tests its isomer shifts missed 27 measured ones by 0.12 mm/s on average, and its splittings were typically a quarter off, and too large for tin(II)."}, "notes": ["The parameters are for atoms at rest. Velocities are for the γ ray of 23.87 keV. The splitting has the sign of eQVzz, for the excited level's tabulated quadrupole moment Q of −132 mb (Stone, IAEA, INDC(NDS)-0833, 2021).", "The hyperfine field rests on the calculated magnetic order, leaves out its orbital and dipolar parts, and isn't given as a value. At Sb in Pd₂MnSb it was 15% too large (Phys. Rev. C 13, OSTI 7362589).", "The isomer shift is against CaSnO₃ or SnO₂, from the density at the nucleus by a straight line that is fitted to the measured shifts of 27 sites. How well it ranks similar crystals hasn't been tested.", "Spin–orbit coupling is left out, which can move the gradients at and beside Ta and Sn. In our tests it moved some heavy elements' by next to nothing, and Bi's in Bi₂Se₃ by over half.", "The gradients are those of the magnetic state, whose order, uneven filling of the orbitals or slight distortion can give a site a gradient or an asymmetry that the structure's symmetry forbids.", "The remaining notes are on the crystal's structure and ground state.", "r²SCAN puts the magnetic metals Cr, Fe and Co too low in energy beside many of their compounds, so one that has been made can seem unstable, most of all where that element is among its competing phases."], "caution": "The crystal's structure or ground state is in some doubt; see the notes after the results.", "structure": {"cell": {"a": 7.363, "c": 3.442}, "sites": [["Ta", "3f", 0.3854, 0, 0], ["Ta", "3g", 0.7595, 0, 0.5], ["Co", "1a", 0, 0, 0], ["Sn", "2d", "1/3", "2/3", 0.5]], "relaxed_in": "r²SCAN", "starting_structure": "a calculated one from the Alexandria database"}, "values": {"sites": {"Sn": {"isomer_shift_mm_per_s": 1.51, "quadrupole_splitting_mm_per_s": -0.76, "Vzz_1e21_V_per_m2": 9.11, "asymmetry": 0, "Vzz_axis": "along c", "contact_hyperfine_field_T": null}}}, "ground_state": {"method": "r²SCAN", "program": "dft", "energy_above_hull_meV_per_atom": 104, "magnetic_order": "antiferromagnetic", "kind_of_order_is_decided_in_this_method": false}, "notes_on_the_results": {"notes": ["At Sn the calculation gives a contact hyperfine field of zero.", "By Löwdin's projections, Sn's valence shell holds 1.26 s and 3.12 p electrons, of which the p orbital along the axis of Vzz holds 0.96 electrons, and the two across it 1.08 each on average. These counts move charge from anions to cations, so they compare only between sites with like neighbours, and to about 0.03 electron. In our tests an imbalance of under 0.2 electron followed the gradient poorly. In a few test crystals an s electron was worth about +3.6 mm/s of shift, and a p electron −0.4.", "The remaining notes are on the crystal's structure and ground state.", "The magnetic order is undecided, since the lowest states are too close to rank with confidence. DFT often gives a metal weak moments that the real one lacks, so this one's may not be real."]}, "run_times": {"this_property": ["r²SCAN single point with electric field gradients, 2 runs (18 atoms, spin-polarised): 43 s (7×7×7 k-mesh) and 68 s (810 k-points) on 16 vCPUs (AMD EPYC).", "r²SCAN single point (18 atoms, 7×7×7 k-mesh, spin-polarised): 42 s on 16 vCPUs (AMD EPYC).", "Together these used 41 vCPU-minutes."]}}